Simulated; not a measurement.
{"formula": "Mg2Pt3O8", "space_group": "C2/m", "property": "point defect", "of": {"defect": "Al on Mg's site"}, "method": {"name": "HSE06 supercell at one k-point, with the atoms held where r²SCAN left them after a search in PBEsol, and corrected for its size", "program": "VASP 6.6.1, with our DFT code for the band gap and the permittivities, and pydefect 0.10.1 for the correction"}, "notes": ["Charges from +1 to −1 were calculated, in a supercell of 78 atoms whose images lie 9.6 Å apart. There, at one mean-value k-point, away from Γ, VASP relaxed eleven defect structures with PBEsol, and then, with r²SCAN, the best at each charge that the defect held. A relaxation stops, often at its first step in the second functional, once it is predicted to gain under 4 meV more in the first or 8 meV in the second, and that gain is counted. One that runs out of steps may have up to 50 meV left. The size correction (after Kumagai and Oba) uses a static permittivity of 7.3 to 10.3 by axis.", "Only the nearest neighbours are listed, so longer bonds may be left out.", "The remaining notes are on the crystal's structure and ground state.", "In our tests on compounds of Rh, Ir, Pd, Pt or Au with oxygen or a halogen, the gap in r²SCAN was typically 30 to 50% narrower than HSE06's, which may itself be too wide."], "caution": "Some of these results are doubtful; see the notes after them.", "values": {"host_band_gap_eV": 3.04, "stable_charges": [1, 0, -1], "transition_levels": [{"charges": "+1/0", "above_valence_band_eV": 1.9, "below_conduction_band_eV": 1.14}, {"charges": "0/-1", "above_valence_band_eV": 2.36, "below_conduction_band_eV": 0.68}]}, "structure": {"cell": {"a": 9.634, "b": 6.03, "c": 5.297, "beta": 100.75}, "sites": [["Mg", "4i", 0.2976, 0, 0.9202], ["Pt", "2a", 0, 0, 0], ["Pt", "4h", 0, 0.2516, 0.5], ["O", "4i", 0.1046, 0, 0.3645], ["O", "4i", 0.3961, 0, 0.6274], ["O", "8j", 0.1224, 0.2276, 0.8574]], "relaxed_in": "r²SCAN", "starting_structure": "a calculated one from the Alexandria database"}, "ground_state": {"method": "r²SCAN", "program": "our DFT code", "energy_above_hull_meV_per_atom": 35, "magnetic_order": "none"}, "notes_on_the_results": {"notes": ["VASP then ran HSE06 on three of the defect's structures and on the perfect cell, with the atoms held. Those are the states that were stable in r²SCAN or might become so, and the hybrid hasn't tested any other charge. The valence-band top is the perfect cell's highest level, moved by r²SCAN's step from its k-point to the true top, and the gap of 3.0 eV is HSE06's by our DFT code. These values leave out spin–orbit coupling, which widens the ground state's gap by 0.04 eV.", "As the Fermi level rises through the gap, the defect's charge goes from +1 to 0, then −1. (+1/0) lies 1.90 eV above the valence-band top and 1.14 eV below the conduction-band bottom. (0/−1) lies 2.36 eV above the valence-band top and 0.68 eV below the conduction-band bottom.", "Counting from the valence-band top, the study from r²SCAN's energies, in the same gap, has (+1/0) at 1.90 eV; (0/−1) at 2.34 eV.", "At a charge of +1, it has 5 O at 1.80 to 2.00 Å, where Mg had 5 O at 1.96 to 2.15 Å. At a charge of 0, with one unpaired electron and 61% of the atoms' spin on one Pt, it has 5 O at 1.82 to 2.07 Å, where Mg had 5 O at 1.96 to 2.15 Å. At a charge of −1, it has 5 O at 1.78 to 2.10 Å, where Mg had 5 O at 1.96 to 2.15 Å.", "In the study in r²SCAN, the last electron at a charge of −1 is bound hardly more deeply, if at all, than one that traps itself in the perfect crystal, which gains 0.55 eV with its self-interaction avoided. So it may belong or pass to the host, and that charge may not be stable. In such a compound of Pt, HSE06's gap may be too wide as well as too narrow, and the levels' depths err with it.", "The remaining notes are on the crystal's structure and ground state.", "Another structure of this formula, one built by analogy with a form of Ca₂Pt₃O₈, in space group R-3m, lies 8 meV per atom below the crystal."], "on_the_method": {"known_error": "Twenty donors' levels were 0.13 eV from measured ones on average, but the eight deeper than 0.1 eV were 0.3 off and the worst 1.2."}}, "run_times": {"this_property": ["Our DFT code, r²SCAN single point (13 atoms, 72 k-points): 11 s on 4 vCPUs (Intel Xeon).", "Our DFT code, HSE06 single point with band energies (13 atoms, 75 k-points, bands at 6 k-points): 98 s on 16 vCPUs (Intel Xeon).", "Our DFT code, r²SCAN single point with band energies (13 atoms, 135 k-points, bands at 4 k-points): 14 s on 4 vCPUs (Intel Xeon).", "Our DFT code, r²SCAN DFPT Γ-point phonons, permittivity and Born charges with their ground state (13 atoms, 5×5×5 k-mesh, further k-points of its own for the field's response): 51 s on 16 vCPUs (AMD EPYC).", "pydefect, finite-size charge corrections, 12 runs: 2 to 4 s each on 4 vCPUs, summing to 26 s.", "Its runs, timed or not, include those on the perfect crystal, and the semilocal search for the defect's structures."]}}